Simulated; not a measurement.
{"formula": "Sr2MnTiO6", "space_group": "P4/mmm", "property": "relaxed structure and formation energy", "method": {"name": "r²SCAN+U (U = 1.7 eV on Mn and 1.4 eV on Ti)", "program": "dft", "known_error": "On oxides and halides with a U in our tests, it missed measured formation enthalpies by 0.03 eV per atom and volumes by 1% on average. Its competing phases and elements may have used any of our builds. Put on one zero, their energies agreed within 0.13 meV per atom in nine of ten, but about one magnetic run in fifty ended in another state."}, "notes": ["A learned potential took the relaxation's first steps, and DFT finished it. No distortion of lower symmetry was looked for, except any that an order of spins or orbitals brings, so the crystal may be unstable against one.", "The hull is built from a list of measured and predicted phases of these elements, in the same method. Most of those were relaxed by a learned potential and then loosely by DFT, which in a few left the potential's cell as it was.", "The energies of the metals with a U, and of O₂, F₂ and Cl₂, each have a shift that is fitted to measured formation enthalpies.", "A label such as O1 counts that element's sites, in the structure's order.", "The formation energy is relative to fcc Sr (ferromagnetic in r²SCAN, unlike the real metal; the moments lower that metal by about 8 meV per Sr atom), Mn's fitted energy, Ti's fitted energy and O₂'s fitted energy.", "The relaxed crystal is itself among the listed phases, one from the Materials Project.", "Its gap is called direct or indirect in the zone of the magnetic cell, which is twice as large as the crystal's primitive cell and folds its bands.", "In our tests on oxides, the gap in r²SCAN with a U missed measured ones by 0.5 eV on average, and was about as often too wide as too narrow.", "r²SCAN+U can choose the wrong magnetic order, or give one to a crystal that really has none."], "structure": {"cell": {"a": 5.441, "c": 3.863}, "sites": [["Sr", "2e", 0, 0.5, 0.5], ["Mn", "1a", 0, 0, 0], ["Ti", "1c", 0.5, 0.5, 0], ["O", "1b", 0, 0, 0.5], ["O", "1d", 0.5, 0.5, 0.5], ["O", "4j", 0.2461, 0.2461, 0]], "relaxed_in": "r²SCAN+U (U = 1.7 eV on Mn and 1.4 eV on Ti)", "before_relaxation": {"source": "a calculated one from the Materials Project", "space_group": "P4/mmm", "cell": {"a": 5.5, "c": 3.915}, "sites": [["Sr", "2e", 0, 0.5, 0.5], ["Mn", "1a", 0, 0, 0], ["Ti", "1c", 0.5, 0.5, 0], ["O", "1b", 0, 0, 0.5], ["O", "1d", 0.5, 0.5, 0.5], ["O", "4j", 0.2472, 0.2472, 0]]}}, "values": {"formation_energy_eV_per_atom": -3.0, "energy_above_hull_meV_per_atom": 10, "band_gap_eV": 1.25, "gap_is_direct": true, "least_direct_gap_eV": 1.25, "density_g_per_cm3": 5.43, "volume_Å3_per_atom": 11.44, "magnetic_order": "antiferromagnetic", "kind_of_order_is_decided_in_this_method": true, "net_moment_μB_per_formula_unit": 0.0, "dimensions_of_bonding": 3, "is_polar": false, "nearest_neighbours_Å": {"Mn–O": 1.89, "Ti–O": 1.93, "Sr–O": 2.72}, "neighbours": {"Sr": "12 O (4 at 2.72 and 8 at 2.73 Å) [SrO₁₂ cuboctahedron]", "Mn": "6 O (4 at 1.89 and 2 at 1.93 Å) [MnO₆ octahedron]", "Ti": "6 O (2 at 1.93 and 4 at 1.95 Å) [TiO₆ octahedron]", "O1": "2 Mn at 1.93 Å (180° apart) and 4 Sr at 2.72 Å", "O2": "2 Ti at 1.93 Å (180° apart) and 4 Sr at 2.72 Å", "O3": "1 Mn at 1.89 Å, 1 Ti at 1.95 Å (Mn–O–Ti 180°) and 4 Sr at 2.73 Å"}, "shortest_distances_of_other_pairs_Å": {"Sr–Mn": 3.34, "Sr–Ti": 3.34, "Sr–Sr": 3.85, "Mn–Ti": 3.85, "Mn–Mn": 3.86, "Ti–Ti": 3.86}, "lowest_mixture_of_other_formulas": [{"formula": "Sr3MnTi2O9", "space_group": "P-3m1", "share_of_atoms": 0.75, "formation_energy_eV_per_atom": -3.16, "structure_is_from": "Alexandria"}, {"formula": "SrMnO3", "space_group": "C222_1", "share_of_atoms": 0.25, "formation_energy_eV_per_atom": -2.551, "structure_is_from": "the Materials Project"}], "energy_above_that_mixture_meV_per_atom": 8}, "notes_on_the_results": {"notes": ["Through its 12 O, Sr shares faces with 6 Sr, 4 Mn and 4 Ti, and corners with 12 Sr. Through its 6 O, Mn shares faces with 8 Sr, and corners with 2 Mn (Mn–O–Mn 180°) and 4 Ti. Through its 6 O, Ti shares faces with 8 Sr, and corners with 4 Mn and 2 Ti (Ti–O–Ti 180°).", "The crystal lies 10 meV per atom above another structure of this formula, one from the Materials Project in space group Fm-3m. That structure has a formation energy of −3.010 eV per atom and 11.4 Å³ per atom, and is listed with 10 atoms in its primitive cell. On its own mesh of k-points, that structure's gap is 1.6 eV in r²SCAN+U (a full calculation may find another magnetic order, and a gap that differs by about 1 eV).", "Occupations of the d shells' natural orbitals, out of 1 for each spin, with U = 1.7 eV on Mn and 1.4 eV on Ti: Mn, majority 0.99 × 3, 0.47, 0.46 and minority 0.32, 0.30, 0.15 × 3; Ti, 0.29, 0.28, 0.19 × 3 in both spins."]}, "run_times": {"relaxation_and_ground_state": ["The learned potential PET-OMat, first guess at the structure, which DFT may not use (10 atoms): 8 s on 4 vCPUs (Intel Xeon).", "r²SCAN+U single point, 23 runs: from 8 s (10 atoms, 160 k-points, light settings) to 26 s (20 atoms, 96 k-points, spin-polarised, light settings) on 4 vCPUs (AMD EPYC), summing to 6.0 min.", "r²SCAN+U single point (20 atoms, 192 k-points, spin-polarised): 11 s on 16 vCPUs (AMD EPYC).", "r²SCAN+U search for the lowest filling of the orbitals (10 atoms, 36 k-points, spin-polarised, light settings): 7 s on 4 vCPUs (AMD EPYC).", "r²SCAN+U relaxation (10 atoms, 160 k-points, spin-polarised, 5 steps): 22 s on 4 vCPUs (AMD EPYC).", "r²SCAN+U relaxation (20 atoms, 45 k-points, spin-polarised, 4 steps): 9 s on 16 vCPUs (AMD EPYC).", "r²SCAN+U single point with band energies, 3 runs (20 atoms, 192 k-points, spin-polarised): from 12 s (bands at 11 k-points) to 23 s (bands at 34 k-points) on 16 vCPUs (AMD EPYC), summing to 48 s.", "Together these used 45 vCPU-minutes."]}}